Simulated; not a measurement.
{"series": "A free film of antipolar orthorhombic (Pbca) Hf0.5Zr0.5O2 with (211) faces, 5 layers of cations thick, bare", "what_changes": "the strain", "about": "These values are gathered from the members' own records, and the series may have further members that aren't given here. A pair of members is compared in the methods that have both. The methods disagree on it if two put it in opposite orders, each by more than any stated margin, and it's otherwise too close to tell if one is within that margin. Signs are counted likewise. A percentage is null where the mean size is within the margin. Agreement between methods doesn't show that they're right.", "quantities": [{"quantity": "the mean surface energy of its two faces, in J/m²", "methods_and_checks": ["Single points, in VASP unless another code is named, on r²SCAN+rVV10 structures that the learned potential PET-MAD searched, at 0 K with static nuclei. One-shot HSE06 is HSE06's energy and levels on r²SCAN+rVV10's orbitals, without self-consistency. r²SCAN+rVV10's bare surface energies, as means over Wulff shapes, against 17 measured on oxides, nearly all by calorimetry on powders: 28% off on average (our mark is 25%), and 7 are too large in size; the changes between them are 79% off (mark 50%), and 37 of 49 go the right way. This missed our marks. The measurements disagree too: monoclinic ZrO2 has 3.45 J/m² by its heat of solution (Radha et al., 2009), and 1.93 by that of adsorbing water (Drazin and Castro, 2015). r²SCAN+rVV10's shifts of the outer atoms, against 18 from diffraction on TiO2, Al2O3, MgO and ZnO: 64% off on average (our mark is 40%), and 12 are too large in size; 16 of 18 have the right sign. This missed our marks. A search with twice the effort, from another seed, found a lower form, by over 0.02 J/m², in 0 of 40 bare films that keep their phase. The largest gain was 0.00 J/m², or 0% of their mean surface energy. The records give the forms so found, but a film with no such start may have missed as much."], "members": [{"member": "at -3% biaxial strain", "r²SCAN+rVV10": 1.391, "r²SCAN": 1.122, "PBEsol": 1.067, "LDA": 1.339, "one-shot HSE06": 1.008}, {"member": "at -1.5% biaxial strain", "r²SCAN+rVV10": 1.484, "r²SCAN": 1.224, "PBEsol": 1.165, "LDA": 1.421, "one-shot HSE06": 1.104}, {"member": "at its crystal's own lattice", "r²SCAN+rVV10": 1.558, "r²SCAN": 1.306, "PBEsol": 1.243, "LDA": 1.489, "one-shot HSE06": 1.192}, {"member": "at +1.5% biaxial strain", "note": "A film that we count as having left this phase is 0.05 J/m² lower in r²SCAN+rVV10.", "r²SCAN+rVV10": 1.618, "r²SCAN": 1.373, "PBEsol": 1.307, "LDA": 1.545, "one-shot HSE06": 1.259}, {"member": "at +3% biaxial strain", "note": "A film that we count as having left this phase is 0.11 J/m² lower in r²SCAN+rVV10. Any faces with which it leaves its phase are passed over, so its faces needn't be those that it has at other thicknesses. It may be partway to the monoclinic (P2₁/c) phase, whose crystal, turned and evenly strained, fits its middle better than its own does: the atoms are a root-mean-square 0.26 Å off, against 0.38.", "r²SCAN+rVV10": 1.622, "r²SCAN": 1.389, "PBEsol": 1.274, "LDA": 1.457, "one-shot HSE06": 1.24}, {"member": "with its lattice free", "r²SCAN+rVV10": 1.511, "r²SCAN": 1.276, "PBEsol": 1.19, "LDA": 1.383, "one-shot HSE06": 1.141}], "agreement": {"margin": 0.02, "all methods": {"on_each_member's_sign": {"agree": 6, "disagree": 0}, "on_each_pair's_order": {"agree": 12, "disagree": 2, "too_close_to_tell": 1}}, "r²SCAN against r²SCAN+rVV10": {"on_each_member's_sign": {"agree": 6, "disagree": 0}, "on_each_pair's_order": {"agree": 14, "disagree": 0, "too_close_to_tell": 1}, "mean_difference": -0.249, "mean_absolute_difference_as_percent_of_the_mean_size": 16.3, "mean_absolute_difference_in_changes_between_members_as_percent_of_their_mean_size": 16.3}, "PBEsol against r²SCAN+rVV10": {"on_each_member's_sign": {"agree": 6, "disagree": 0}, "on_each_pair's_order": {"agree": 14, "disagree": 0, "too_close_to_tell": 1}, "mean_difference": -0.323, "mean_absolute_difference_as_percent_of_the_mean_size": 21.1, "mean_absolute_difference_in_changes_between_members_as_percent_of_their_mean_size": 13.3}, "LDA against r²SCAN+rVV10": {"on_each_member's_sign": {"agree": 6, "disagree": 0}, "on_each_pair's_order": {"agree": 12, "disagree": 2, "too_close_to_tell": 1}, "mean_difference": -0.0917, "mean_absolute_difference_as_percent_of_the_mean_size": 6.0, "mean_absolute_difference_in_changes_between_members_as_percent_of_their_mean_size": 47.6}, "one-shot HSE06 against r²SCAN+rVV10": {"on_each_member's_sign": {"agree": 6, "disagree": 0}, "on_each_pair's_order": {"agree": 14, "disagree": 0, "too_close_to_tell": 1}, "mean_difference": -0.373, "mean_absolute_difference_as_percent_of_the_mean_size": 24.4, "mean_absolute_difference_in_changes_between_members_as_percent_of_their_mean_size": 11.1}}}, {"quantity": "the film's energy over the compound's usual crystal, in meV per cation", "methods_and_checks": ["Single points, in VASP unless another code is named, on r²SCAN+rVV10 structures that the learned potential PET-MAD searched, at 0 K with static nuclei. One-shot HSE06 is HSE06's energy and levels on r²SCAN+rVV10's orbitals, without self-consistency. r²SCAN+rVV10's bare surface energies, as means over Wulff shapes, against 17 measured on oxides, nearly all by calorimetry on powders: 28% off on average (our mark is 25%), and 7 are too large in size; the changes between them are 79% off (mark 50%), and 37 of 49 go the right way. This missed our marks. The measurements disagree too: monoclinic ZrO2 has 3.45 J/m² by its heat of solution (Radha et al., 2009), and 1.93 by that of adsorbing water (Drazin and Castro, 2015). r²SCAN+rVV10's shifts of the outer atoms, against 18 from diffraction on TiO2, Al2O3, MgO and ZnO: 64% off on average (our mark is 40%), and 12 are too large in size; 16 of 18 have the right sign. This missed our marks. A search with twice the effort, from another seed, found a lower form, by over 0.02 J/m², in 0 of 40 bare films that keep their phase. The largest gain was 0.00 J/m², or 0% of their mean surface energy. The records give the forms so found, but a film with no such start may have missed as much."], "members": [{"member": "at -3% biaxial strain", "r²SCAN+rVV10": 477.0, "r²SCAN": 436.7, "PBEsol": 399.5, "LDA": 419.6, "one-shot HSE06": 407.9}, {"member": "at -1.5% biaxial strain", "r²SCAN+rVV10": 447.9, "r²SCAN": 402.1, "PBEsol": 376.0, "LDA": 413.2, "one-shot HSE06": 376.9}, {"member": "at its crystal's own lattice", "r²SCAN+rVV10": 460.3, "r²SCAN": 408.8, "PBEsol": 391.0, "LDA": 446.2, "one-shot HSE06": 390.5}, {"member": "at +1.5% biaxial strain", "note": "A film that we count as having left this phase is 0.05 J/m² lower in r²SCAN+rVV10.", "r²SCAN+rVV10": 510.0, "r²SCAN": 452.6, "PBEsol": 440.5, "LDA": 513.8, "one-shot HSE06": 439.2}, {"member": "at +3% biaxial strain", "note": "A film that we count as having left this phase is 0.11 J/m² lower in r²SCAN+rVV10. Any faces with which it leaves its phase are passed over, so its faces needn't be those that it has at other thicknesses. It may be partway to the monoclinic (P2₁/c) phase, whose crystal, turned and evenly strained, fits its middle better than its own does: the atoms are a root-mean-square 0.26 Å off, against 0.38.", "r²SCAN+rVV10": 577.4, "r²SCAN": 515.8, "PBEsol": 493.7, "LDA": 569.5, "one-shot HSE06": 496.2}, {"member": "with its lattice free", "r²SCAN+rVV10": 447.2, "r²SCAN": 400.4, "PBEsol": 375.9, "LDA": 416.3, "one-shot HSE06": 376.2}], "agreement": {"margin": 3.0, "all methods": {"on_each_member's_sign": {"agree": 6, "disagree": 0}, "on_each_pair's_order": {"agree": 13, "disagree": 1, "too_close_to_tell": 1}}, "r²SCAN against r²SCAN+rVV10": {"on_each_member's_sign": {"agree": 6, "disagree": 0}, "on_each_pair's_order": {"agree": 14, "disagree": 0, "too_close_to_tell": 1}, "mean_difference": -50.6, "mean_absolute_difference_as_percent_of_the_mean_size": 10.4, "mean_absolute_difference_in_changes_between_members_as_percent_of_their_mean_size": 17.1}, "PBEsol against r²SCAN+rVV10": {"on_each_member's_sign": {"agree": 6, "disagree": 0}, "on_each_pair's_order": {"agree": 14, "disagree": 0, "too_close_to_tell": 1}, "mean_difference": -73.9, "mean_absolute_difference_as_percent_of_the_mean_size": 15.2, "mean_absolute_difference_in_changes_between_members_as_percent_of_their_mean_size": 11.3}, "LDA against r²SCAN+rVV10": {"on_each_member's_sign": {"agree": 6, "disagree": 0}, "on_each_pair's_order": {"agree": 13, "disagree": 1, "too_close_to_tell": 1}, "mean_difference": -23.5, "mean_absolute_difference_as_percent_of_the_mean_size": 5.1, "mean_absolute_difference_in_changes_between_members_as_percent_of_their_mean_size": 47.2}, "one-shot HSE06 against r²SCAN+rVV10": {"on_each_member's_sign": {"agree": 6, "disagree": 0}, "on_each_pair's_order": {"agree": 14, "disagree": 0, "too_close_to_tell": 1}, "mean_difference": -72.2, "mean_absolute_difference_as_percent_of_the_mean_size": 14.8, "mean_absolute_difference_in_changes_between_members_as_percent_of_their_mean_size": 7.5}}}, {"quantity": "the film's gap, in eV", "methods_and_checks": ["Single points, in VASP unless another code is named, on r²SCAN+rVV10 structures that the learned potential PET-MAD searched, at 0 K with static nuclei. One-shot HSE06 is HSE06's energy and levels on r²SCAN+rVV10's orbitals, without self-consistency. The crystals' ionisation energies in HSE06, one-shot or self-consistent, against 9 from photoemission on oxides and GaN: 7% off on average (our mark is 10%), and 3 are too large in size; the changes between them are 71% off (mark 50%), and 24 of 27 go the right way. This missed our marks. A search with twice the effort, from another seed, found a lower form, by over 0.02 J/m², in 0 of 40 bare films that keep their phase. The largest gain was 0.00 J/m², or 0% of their mean surface energy. The records give the forms so found, but a film with no such start may have missed as much. One-shot gaps are wider than self-consistent ones by 10% in TiO2, 32% in CeO2, and within 5% of them in our other compounds that had both."], "members": [{"member": "at -3% biaxial strain", "r²SCAN+rVV10": 4.11, "one-shot HSE06": 5.32}, {"member": "at -1.5% biaxial strain", "r²SCAN+rVV10": 4.09, "one-shot HSE06": 5.29}, {"member": "at its crystal's own lattice", "r²SCAN+rVV10": 4.08, "one-shot HSE06": 5.29}, {"member": "at +1.5% biaxial strain", "note": "A film that we count as having left this phase is 0.05 J/m² lower in r²SCAN+rVV10.", "r²SCAN+rVV10": 4.06, "one-shot HSE06": 5.27}, {"member": "at +3% biaxial strain", "note": "A film that we count as having left this phase is 0.11 J/m² lower in r²SCAN+rVV10. Any faces with which it leaves its phase are passed over, so its faces needn't be those that it has at other thicknesses. It may be partway to the monoclinic (P2₁/c) phase, whose crystal, turned and evenly strained, fits its middle better than its own does: the atoms are a root-mean-square 0.26 Å off, against 0.38.", "r²SCAN+rVV10": 4.34, "one-shot HSE06": 5.57}, {"member": "with its lattice free", "r²SCAN+rVV10": 4.09, "one-shot HSE06": 5.29}], "agreement": {"margin": 0.05, "one-shot HSE06 against r²SCAN+rVV10": {"on_each_member's_sign": {"agree": 6, "disagree": 0}, "on_each_pair's_order": {"agree": 5, "disagree": 0, "too_close_to_tell": 10}, "mean_difference": 1.21, "mean_absolute_difference_as_percent_of_the_mean_size": 29.3, "mean_absolute_difference_in_changes_between_members_as_percent_of_their_mean_size": 12.1}}}, {"quantity": "the crystal's ionisation energy through the film's faces, as their mean, in eV", "methods_and_checks": ["Single points, in VASP unless another code is named, on r²SCAN+rVV10 structures that the learned potential PET-MAD searched, at 0 K with static nuclei. One-shot HSE06 is HSE06's energy and levels on r²SCAN+rVV10's orbitals, without self-consistency. The crystals' ionisation energies in HSE06, one-shot or self-consistent, against 9 from photoemission on oxides and GaN: 7% off on average (our mark is 10%), and 3 are too large in size; the changes between them are 71% off (mark 50%), and 24 of 27 go the right way. This missed our marks. A search with twice the effort, from another seed, found a lower form, by over 0.02 J/m², in 0 of 40 bare films that keep their phase. The largest gain was 0.00 J/m², or 0% of their mean surface energy. The records give the forms so found, but a film with no such start may have missed as much. One-shot gaps are wider than self-consistent ones by 10% in TiO2, 32% in CeO2, and within 5% of them in our other compounds that had both."], "members": [{"member": "at -3% biaxial strain", "r²SCAN+rVV10": 7.39, "one-shot HSE06": 8.15}, {"member": "at -1.5% biaxial strain", "r²SCAN+rVV10": 7.62, "one-shot HSE06": 8.38}, {"member": "at its crystal's own lattice", "r²SCAN+rVV10": 7.49, "one-shot HSE06": 8.25}, {"member": "at +1.5% biaxial strain", "note": "A film that we count as having left this phase is 0.05 J/m² lower in r²SCAN+rVV10.", "r²SCAN+rVV10": 7.34, "one-shot HSE06": 8.09}, {"member": "at +3% biaxial strain", "note": "A film that we count as having left this phase is 0.11 J/m² lower in r²SCAN+rVV10. Any faces with which it leaves its phase are passed over, so its faces needn't be those that it has at other thicknesses. It may be partway to the monoclinic (P2₁/c) phase, whose crystal, turned and evenly strained, fits its middle better than its own does: the atoms are a root-mean-square 0.26 Å off, against 0.38.", "r²SCAN+rVV10": 6.87, "one-shot HSE06": 7.61}, {"member": "with its lattice free", "r²SCAN+rVV10": 7.5, "one-shot HSE06": 8.25}], "agreement": {"margin": 0.05, "one-shot HSE06 against r²SCAN+rVV10": {"on_each_member's_sign": {"agree": 6, "disagree": 0}, "on_each_pair's_order": {"agree": 13, "disagree": 0, "too_close_to_tell": 2}, "mean_difference": 0.753, "mean_absolute_difference_as_percent_of_the_mean_size": 10.2, "mean_absolute_difference_in_changes_between_members_as_percent_of_their_mean_size": 3.2}}}, {"quantity": "the mean surface stress, in N/m", "methods_and_checks": ["Single points, in VASP unless another code is named, on r²SCAN+rVV10 structures that the learned potential PET-MAD searched, at 0 K with static nuclei. One-shot HSE06 is HSE06's energy and levels on r²SCAN+rVV10's orbitals, without self-consistency. It hasn't been checked against measurements. A search with twice the effort, from another seed, found a lower form, by over 0.02 J/m², in 0 of 40 bare films that keep their phase. The largest gain was 0.00 J/m², or 0% of their mean surface energy. The records give the forms so found, but a film with no such start may have missed as much."], "members": [{"member": "at -3% biaxial strain", "r²SCAN+rVV10": 5.71}, {"member": "at -1.5% biaxial strain", "r²SCAN+rVV10": 4.21}, {"member": "at its crystal's own lattice", "r²SCAN+rVV10": 3.81}, {"member": "at +1.5% biaxial strain", "note": "A film that we count as having left this phase is 0.05 J/m² lower in r²SCAN+rVV10.", "r²SCAN+rVV10": 3.42}, {"member": "at +3% biaxial strain", "note": "A film that we count as having left this phase is 0.11 J/m² lower in r²SCAN+rVV10. Any faces with which it leaves its phase are passed over, so its faces needn't be those that it has at other thicknesses. It may be partway to the monoclinic (P2₁/c) phase, whose crystal, turned and evenly strained, fits its middle better than its own does: the atoms are a root-mean-square 0.26 Å off, against 0.38.", "r²SCAN+rVV10": -2.08}]}]}